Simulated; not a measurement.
{"formula": "MgCd2Se2S", "space_group": "Cmc2_1", "property": "Pockels effect", "method": {"name": "r²SCAN perturbation theory for χ⁽²⁾, the Raman tensors and the Born charges, and r²SCAN+rVV10 finite displacements for the vibrations at Γ, in a clamped cell at 0 K and at low optical frequency", "program": "The DFT code, with our own scripts for combining those by Veithen, Gonze and Ghosez's formula", "known_error": "In our tests on ten bulk crystals with gaps over 1.5 eV in r²SCAN, a main entry was typically 16% from the measured one and 0.6 to 1.3 times it, but three or four times off against films of AlN and GaN, and other entries were rougher."}, "notes": ["r is in Voigt's notation, with x, y and z along a, b and c. Symmetry gives the entries that aren't listed, and all change sign in the inverted crystal.", "Each largest value is over all polarisations of the light and directions of the field. The field's sense, which isn't given, is the one that makes r positive, and its parts' signs follow that.", "A field E changes the refractive index n by −n³rE/2.", "The remaining notes are on the crystal's structure and ground state.", "The gap in r²SCAN+rVV10 is typically 20 to 30% too narrow, by our tests."], "structure": {"cell": {"a": 12.679, "b": 7.286, "c": 6.844}, "sites": [["Mg", "4a", 0, 0.153, 0], ["Cd", "8b", 0.1608, 0.3266, 0.4818], ["Se", "8b", 0.1607, 0.327, 0.869], ["S", "4a", 0, 0.1538, 0.3571]], "relaxed_in": "r²SCAN+rVV10", "starting_structure": "a calculated one from the Alexandria database"}, "values": {"largest_r_pm_per_V": 2.44, "largest_n3r_pm_per_V": 29.8, "largest_n3r_over_the_permittivity_along_the_field_pm_per_V": 3.41, "of_the_largest_r": {"light_polarised": "along c", "field": "along c", "electrons_part_pm_per_V": 1.77, "ions_part_pm_per_V": 0.67, "clamped_permittivity_along_the_field": 8.73, "vibrations_that_give_most": [{"frequency_cm-1": 112, "part_pm_per_V": 0.42, "kinetic_energy": "41% on S, 37% on Mg and 22% on Cd"}, {"frequency_cm-1": 73, "part_pm_per_V": 0.26, "kinetic_energy": "68% on Cd and 18% on Se"}, {"frequency_cm-1": 305, "part_pm_per_V": 0.16, "kinetic_energy": "60% on Mg and 34% on S"}]}, "r_pm_per_V": {"r33": -2.44, "r42": 1.35, "r23": 1.32, "r13": 1.26, "r51": 1.14}, "electrons_parts_pm_per_V": {"r33": -1.77, "r42": 0.94, "r23": 0.96, "r13": 0.91, "r51": 0.89}, "ions_parts_pm_per_V": {"r33": -0.67, "r42": 0.41, "r23": 0.37, "r13": 0.35, "r51": 0.25}, "refractive_indices_for_light_polarised": {"along a": 2.286, "along b": 2.286, "along c": 2.303}}, "ground_state": {"method": "r²SCAN+rVV10", "program": "dft", "energy_above_hull_meV_per_atom": 42, "magnetic_order": "none"}, "notes_on_the_results": {"notes": ["The electrons' response keeps r²SCAN's own gap, which is about 2.0 eV on its k-mesh, though a mesh can miss the band edges. The cell is clamped, as above its acoustic resonances, so the part that a piezoelectric strain adds is left out.", "The product n³r is largest for about the same light and field as r.", "The ratio of n³r to the clamped permittivity along the field is largest for about the same light and field as r."]}, "run_times": {"this_property": ["r²SCAN DFPT Raman tensors and χ⁽²⁾ with their ground state (12 atoms, 4×4×4 k-mesh, 150-point k-mesh for the density and further k-points of its own for the field's response): 4.0 min on 16 vCPUs (AMD EPYC).", "r²SCAN+rVV10 finite-difference Γ-point phonons with their ground state (12 atoms, 60 k-points): 2.2 min on 16 vCPUs (AMD EPYC).", "r²SCAN DFPT permittivity and Born charges with their ground state (12 atoms, 60 k-points, 5×5×5 k-mesh for the density and further k-points of its own for the field's response): 70 s on 16 vCPUs (AMD EPYC).", "Together these used 2.0 vCPU-hours."]}}